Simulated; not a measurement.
{"formula": "Tm2S3", "space_group": "Ia-3", "property": "relaxed structure and ground state", "method": {"name": "OFR2", "program": "VASP 6.6.1", "in_general": "The crystal is relaxed with density functional theory in VASP, a plane-wave PAW code, using OFR2, a meta-GGA functional that takes the density's Laplacian in place of the orbitals' kinetic energy, with spin. DFT starts from a learned potential's guess (PET-MAD or PET-OMat) where that lies near the starting structure, and from the starting structure too where the guess goes far. A few collinear magnetic orders are tried wherever a moment survives, and the relaxation keeps the starting symmetry unless such an order lowers it. All this is at 0 K, for perfectly ordered crystals, without zero-point energy, spin–orbit coupling, a Hubbard U or long-range dispersion forces. VASP gives the energies, forces and stresses, and our own optimiser moves the atoms and the cell, with the stress corrected for the finite cutoff. In our tests 14 of 17 magnets with up to four atoms gave a result, for 4 to 38 core-hours each, and most larger ones hadn't after three hours on 16 CPUs. Its stress missed its energy's slope by enough to move the volumes of elemental H, Mn and Fe by 4 to 5%, and its forces on Zr were noisy by up to 0.08 eV/Å. Two elements that it doesn't take here converged in it to energies that seem too low by over 0.1 eV per atom, and a compound could do the same.", "caveats": ["Tm's empty 4f level may really lie below the conduction band, and narrow the gap.", "Holding 4f in the core can leave false steps in formation energy against La and Lu, which keep it in the valence. We haven't measured them in OFR2. A frozen 4f shell overstates the lanthanides' contraction. In our r²SCAN tests against measured cells, insulators' volumes were typically 2% too large with Pr or Nd and 1 to 2% too small with Dy to Tm, against 0.5% too large with Y, La or Lu.", "In our tests this functional took one or more elements, which it isn't run on, to energies that seem too low by over 0.1 eV per atom. A compound could do the same.", "Our PAW files hold the 4f electrons of Tm in the core, as those of a trivalent ion, so its 4f moments and levels are left out unless a method treats that shell by name."]}, "notes": ["Tm is calculated as trivalent, with its 4f electrons held in the core, so their moment and levels are left out."], "structure": {"cell": {"a": 12.393}, "sites": [["Tm", "8a", 0, 0, 0], ["Tm", "24d", 0.2992, 0, 0.25], ["S", "48e", 0.0886, 0.144, 0.6334]], "relaxed_in": "OFR2", "starting_structure": "a measured one from the Crystallography Open Database", "before_relaxation": {"space_group": "Ia-3", "cell": {"a": 12.489}, "sites": [["Tm", "8a", 0, 0, 0], ["Tm", "24d", 0.2978, 0, 0.25], ["S", "48e", 0.0891, 0.1438, 0.6334]]}}, "values": {"volume_Å3_per_atom": 23.79, "density_g_per_cm3": 6.06, "formation_energy_eV_per_atom": -2.234, "band_gap_eV": 2.31, "least_direct_gap_eV": 2.31, "magnetic_order_without_4f_moments": "none"}, "measured": ["Measured at an unlisted temperature: a = 12.489 Å (Zhurnal Neorganicheskoi Khimii 35, 869, 1990; COD 1537163). The relaxed volume is 2.3% smaller. In the measured cell, the relaxed fractional coordinates put every atom within 0.02 Å of its measured place."], "notes_on_the_results": {"notes": ["Relaxed Tm₂S₃: space group Ia-3, 40 atoms in the primitive cell, 23.79 Å³ per atom, 6.06 g/cm³", "Neighbours: Tm1 has 6 S at 2.67 Å [TmS₆ octahedron, angles 83 to 97°]. Tm2 has 6 S (2 at 2.67, 2 at 2.68 and 2 at 2.69 Å). S has 4 Tm (2 at 2.67, 1 at 2.68 and 1 at 2.69 Å). The shortest Tm–Tm distance is 3.97 Å.", "Formation energy: −2.234 eV per atom, from hcp Tm (space group P6_3/mmc) and orthorhombic S₈ (space group Fddd).", "Holding 4f in the core can leave false steps in formation energy against La and Lu, which keep it in the valence. We haven't measured them in OFR2. A frozen 4f shell overstates the lanthanides' contraction. In our r²SCAN tests against measured cells, insulators' volumes were typically 2% too large with Pr or Nd and 1 to 2% too small with Dy to Tm, against 0.5% too large with Y, La or Lu. Tm's empty 4f level may really lie below the conduction band, and narrow the gap.", "Magnetism: no moments survive from a start with parallel spins. Tm's 4f moment is left out, since its 4f electrons are held in the core.", "Band gap (OFR2): 2.31 eV, direct, at Γ."]}, "run_times": {"this_calculation": ["The learned potential PET-OMat, first guess at the structure, which DFT may not use (40 atoms): 7 s on 4 vCPUs (Intel Xeon).", "VASP, OFR2 single point (40 atoms, 2×2×2 k-mesh, spin-polarised, light settings): 14 min on 4 vCPUs (AMD EPYC).", "VASP, OFR2 single point (40 atoms, 3×3×3 k-mesh): 3.0 min on 16 vCPUs (Intel Xeon).", "The learned potential PET-OMat, finite-difference Hessian to precondition DFT's relaxation (40 atoms): 9 s on 4 vCPUs (Intel Xeon).", "VASP, OFR2 relaxation (40 atoms, 2×2×2 k-mesh, 3 steps): 8.8 min on 16 vCPUs (AMD EPYC).", "VASP, OFR2 single point with band energies (40 atoms, 3×3×3 k-mesh, bands at 10 k-points): 7.0 min on 16 vCPUs (Intel Xeon).", "Together these used 6.0 vCPU-hours."]}}